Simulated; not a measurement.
{"formula": "NaCoZrSe3", "space_group": "P2_1/m", "property": "refractive index and optical absorption", "method": {"name": "r²SCAN by independent particles, moved to HSE06's gap, without excitons, local fields, phonons or spin–orbit coupling", "program": "dft", "known_error": "We have no test on magnets, and in our tests on 54 other crystals with direct gaps over 1.2 eV, it missed the refractive index measured below the gap by 3% on average."}, "notes": ["In a magnet one shift for all transitions is crude, and those within an ion's own shell, which colour many such crystals, are missing.", "HSE06 can open a false gap in a magnetic chalcogenide, pnictide or intermetallic compound of V, Cr, Fe, Co or Ni that is really a metal, or make a real gap far too wide: in one of our tests three times the measured one.", "The onsets share the error of HSE06's gap. In our tests on 44 magnetic insulators of 3d metals, HSE06 missed the measured gap, mostly an edge of absorption, by 0.7 eV on average, and was usually too wide.", "Coordinates of k are in the reciprocal axes of the conventional cell.", "The remaining notes are on the crystal's structure and ground state.", "r²SCAN's large moments can open a gap in a chalcogenide or pnictide of Fe, Co or Ni that is really a metal, as FeSe is, though a real gap may also be over twice as wide.", "r²SCAN can choose the wrong magnetic order, or give one to a crystal that really has none.", "r²SCAN puts the magnetic metals Cr, Fe and Co too low in energy beside many of their compounds, so this crystal's energy above the hull may be too high."], "caution": "The crystal's structure or ground state is in some doubt; see the notes after the results.", "values": {"refractive_index_at_long_wavelengths": 2.97, "electronic_permittivity": 8.85, "refractive_index_at_589_nm": 3.24, "refractive_index_at_589_nm_by_polarisation": {"at 28° from a": 2.88, "along b": 3.3, "at 46° from c": 3.56}, "birefringence_at_long_wavelengths": 0.633, "birefringence_at_589_nm": 0.684, "abbe_number": null, "onset_of_direct_absorption_at_1_per_μm_eV": 1.13, "onset_above_band_gap_eV": 0.24, "onset_of_direct_absorption_at_10_per_μm_eV": 1.72, "direct_absorption_at_589_nm_per_μm": 13, "efficiency_of_an_ideal_solar_cell_0.5_μm_thick_by_direct_absorption_percent": 23.4}, "structure": {"cell": {"a": 7.98, "b": 3.797, "c": 9.428, "beta": 108.05}, "sites": [["Na", "2e", 0.2323, 0.25, 0.2624], ["Co", "2e", 0.0805, 0.25, 0.5993], ["Zr", "2e", 0.6929, 0.25, 0.1731], ["Se", "2e", 0.0822, 0.25, 0.8546], ["Se", "2e", 0.5625, 0.25, 0.8586], ["Se", "2e", 0.7583, 0.25, 0.4657]], "relaxed_in": "r²SCAN", "starting_structure": "a calculated one from the Alexandria database"}, "ground_state": {"method": "r²SCAN", "program": "dft", "energy_above_hull_meV_per_atom": 16, "magnetic_order": "antiferromagnetic"}, "notes_on_the_results": {"notes": ["Every transition is moved up by 0.47 eV, which makes the least direct gap 1.12 eV, as in HSE06. The band gap in HSE06 is 0.89 eV, and without phonons nothing is absorbed between the two.", "The transition across r²SCAN's least direct gap, at the zone-boundary point k = (0, 0, 0.5), is weak: its Kane energy 2|p|²/m is 0.14 eV, as a mean over polarisations. The first transition at that point whose mean Kane energy is 1 eV or more lies 1.50 eV higher.", "Some polarisation reaches 1 per μm at 1.12 eV, and at 1.34 eV all of them do, a spread of 0.22 eV. The first polarisation lies at 47° from c and the last along b, 90° apart.", "Up to 8 eV, the mean ε₂, smoothed by 0.1 eV, has peaks of 4.4 at 1.8 eV, 7.8 at 2.5 eV, 8.3 at 3.0 eV and 8.0 at 6.1 eV.", "Light of 589 nm lies above the direct gap, so the index there is the real part of a complex one, which we haven't tested and which can change fast with the wavelength. The mean index doesn't rise from 656 nm to 486, where it is 3.15 and 3.02, so it has no Abbe number.", "Sunlight (AM1.5G) offers 52.1 mA/cm² above the band gap of 0.89 eV, of which a film 500 nm thick on a mirror, with no reflection at its front, absorbs 42.6 by direct transitions. With only the radiative loss of a perfect absorber with that gap, a film's efficiency would be 23.4%.", "The remaining notes are on the crystal's structure and ground state.", "Against the structure on which the magnetic orders were first compared, the lowest one's relaxation strains the crystal by up to 1.5% and shifts atoms by up to 0.11 Å."]}, "run_times": {"this_property": ["HSE06 single point with band energies, 2 runs (12 atoms, 30 k-points, bands at 6 k-points, spin-polarised): 1.9 to 2.0 min each on 16 vCPUs (Intel Xeon).", "PBEsol+U single point, 2 runs (12 atoms, 12 k-points, spin-polarised): 17 to 22 s each on 4 vCPUs (Intel Xeon).", "PBEsol+U search for the lowest filling of the orbitals (12 atoms, 12 k-points, spin-polarised, light settings): 98 s on 4 vCPUs (Intel Xeon).", "r²SCAN single point with independent-particle optics (12 atoms, 144 k-points, 72-point k-mesh for the optics, 157 bands, k·p interpolation between the k-points, spin-polarised): 3.0 min on 16 vCPUs (Intel Xeon).", "r²SCAN single point with independent-particle optics (12 atoms, 144 k-points, 1 k-point for the optics, 38 empty bands, spin-polarised): 2.2 min on 16 vCPUs (Intel Xeon).", "Together these used 2.6 vCPU-hours."]}}